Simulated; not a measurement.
{"step": "MoH2Cp2* → MoH2(cyclo[CCHCHCHCH])(Cp)* + H*", "covered_by": "(Cp)*, 3 in the cell, or 1.8 a nm²", "abbreviations": {"Cp": "cyclopentadienyl, C5H5"}, "face": "Mo(321)", "about": "Part of a network of reactions for the thermal atomic layer deposition of Mo on itself. The slab was cut from the crystal at rev-vdW-DF2's lattice (a = 3.149 Å), and is 8.2 Å thick, with its lowest 45% of atoms held. It has narrow (110) terraces, between close-packed steps. In rev-vdW-DF2's tests of this slab with Cl, CO and an adatom, a finer k-mesh than the energies' moved an energy of adsorption by up to 0.02 eV (0.9%), a wider cell (where the site was the same) by 0.010 eV (0.5%), and more held layers by 0.007 eV (0.4%), where the percentages are of those energies' mean size.", "method": "Plane-wave PAW DFT in our DFT code. rev-vdW-DF2 made the structures and vibrations, from starts that learned potentials proposed, and r²SCAN+rVV10, optB88-vdW and RPBE are single points on those structures. optB88-vdW is close kin to rev-vdW-DF2, so their agreement shows little. RPBE has no dispersion, so it binds large fragments too weakly, to the slab and to each other. A star marks what is adsorbed. Energies are electronic, with no zero-point energy unless they say so. PET-MAD ran with D3 dispersion. The slab is Mo99, with its lowest 45 atoms held, in a cell of 1.67 nm² by 25 Å, with a dipole correction. Its k-mesh is 2×2 shifted for structures and 2×2 shifted for energies, which are extrapolated from a Gaussian smearing of 0.2 eV. Each energy had a search for lower electronic states. rev-vdW-DF2's also tested for a magnet, and the other methods have spin only where it found one. In a bond or a structure the slab's atoms are marked (s) and the layer's (l), and z is from the slab's highest atom under the layer alone. Atoms count as bonded within 1.22 times the sum of their covalent radii plus 0.1 Å, and hollows of different stacking aren't told apart. Wavenumbers are with the slab held still, so by the reduced mass the stretch of a bond to one of its atoms is too low, by up to about half where that atom is much the lighter. The layer is held still too, so the stretch of a heavy atom's bond to one of its light atoms can be several times too low. The layer's copies are spectators, and whatever the equation names is added to them. Every structure has that same count, which stay whole on the slab but are arranged anew, and its energy is taken against the layer alone, as its own search arranged it, which needn't be the lowest way. What is added can squeeze the spectators into the rest of a small cell, which can cost more than on a wide face at this coverage. Only a metal atom that is added, bare or in a complex, may bond to spectators, and not if one of its ligands is their like. Any other bond to one counts as another species, and so as another step. Whether such a layer would form, or last at a process's temperature, isn't tested here. Each reactant and product is at its lowest found, in a cell of its own with the whole layer. But MoH2Cp2* was sought by landing the free molecule, so a lower form may lie behind a barrier. A path may pass through such a form, and the values still count from the given one.", "the_layer_alone_in_rev-vdW-DF2": {"copies_by_their_bonds": {"C to 1 Mo; C to 2 Mo (×4)": 2, "C to 1 Mo (×4); C to 2 Mo": 1}}, "search": "The learned potential PET-MAD began 18 scans and 40 guesses with the bonds half made, tried tops in 64 further arrangements of the spectators, and refined the lowest. DFT tried 3 of its lowest paths, and a lower one may exist. Moves between sites, of the spectators too, are taken to be faster than the step.", "known_errors": ["Against 15 barriers of small molecules on Ru, Rh, Ir and NiAl, derived from measurements (three are those of functionals that match molecular beams, one of them RPBE), the mean absolute error was 0.41 eV (46% of the mean size) in rev-vdW-DF2, 0.50 (55%) in r²SCAN+rVV10, 0.35 (39%) in optB88-vdW and 0.16 (18%) in RPBE. On average rev-vdW-DF2 put the 7 from the gas 0.56 eV (77%) too low, the 5 splittings on the surface 0.29 eV (31%) too low and the 3 recombinations 0.28 eV (22%) too high. In rev-vdW-DF2, 29 differences between them of over 0.2 eV (0.87 on average) were 58% off, and 86% had the right sign. So rev-vdW-DF2 missed our pass mark (0.2 eV and 25%, with differences under 50% off and 85% right in sign). RPBE met it. Trends between faces are barely tested. No measured case had a halogen, a precursor or a large ligand, or was on Mo or a silicide.", "In all 26 whole reactions that were checked against tabulated enthalpies (of metal halides, carbonyls and RuO₄), all four methods put the way from the gaseous precursor to the film too far uphill, by a mean 1.6 to 1.9 eV a molecule (47% to 57% of the mean size). Their spread doesn't show this error, and how it's shared among the steps is unknown.", "That check is of clean faces. Among spectators only two values were checked, water's binding among O on Ru and CO's barrier to burning among O on Rh (with 0.44 of a layer, against the measured 0.5), and the mean absolute error was 0.18 eV (20% of the mean size) in rev-vdW-DF2, 0.33 (37%) in r²SCAN+rVV10, 0.18 (21%) in optB88-vdW and 0.27 (30%) in RPBE. These are too few for a pass.", "A lower arrangement may exist. A fragment that is no step's reactant has seldom had such a start.", "Of 161 random states and tops on covered faces, a search twice as long from another seed found one lower by over 0.1 eV for 29 (18%), by 1.12 eV at most, and only a higher one for 25. It found one for 1 of the 2 that had none.", "In 14 random cases with no spin in the narrower cells, VASP's r²SCAN+rVV10 gave the saddles' heights over their two ends within 0.008 eV of this program's on average (1.0% of their mean size), and 0.04 eV at worst."], "outcome": "The top is a saddle that was converged on DFT's forces, with a negative curvature along its mode. DFT relaxations from its two sides gave the structures before and after it. Those could stop at 0.05 eV/Å, so either may be a shelf and no true minimum.", "top_above_the_reactants_eV": {"covered": {"rev-vdW-DF2": 0.56, "r²SCAN+rVV10": 0.54, "optB88-vdW": 0.69, "RPBE": 0.8, "range": "0.26 eV, 40% of their mean size (0.15 eV without RPBE)"}, "clean": {"rev-vdW-DF2": 0.39, "r²SCAN+rVV10": 0.44, "optB88-vdW": 0.57, "RPBE": 0.81}}, "top_above_the_free_molecule_eV": {"covered": {"rev-vdW-DF2": -2.79, "r²SCAN+rVV10": -3.26, "optB88-vdW": -2.42, "RPBE": 0.52, "range": "3.78 eV, 168% of their mean size (0.84 eV without RPBE)", "signs": "differ, but only by RPBE's"}, "clean": {"rev-vdW-DF2": -4.17, "r²SCAN+rVV10": -4.63, "optB88-vdW": -3.74, "RPBE": -1.39}}, "rise_of_the_top_from_the_clean_face_eV": {"rev-vdW-DF2": 1.38, "r²SCAN+rVV10": 1.37, "optB88-vdW": 1.32, "RPBE": 1.91, "range": "0.59 eV, 39% of their mean size (0.06 eV without RPBE)", "signs": "agree"}, "rates": {"about": "By transition-state theory, at kT/h over the highest in free energy of the top and the two sides, with no tunnelling, diffusion or count of equivalent paths. Where two fragments meet, a constant is per site, and is to be multiplied by both coverages. The adsorbate's atoms vibrate harmonically on a rigid slab, with imaginary modes and those under 50 cm⁻¹ raised to that, which understates the entropy of what is loosely bound. They leave out the layer's own vibrations and the entropy of its arrangements. The products apart have no energy here, so no rise to them is counted.", "°C": [200, 300, 400], "forward": {"rev-vdW-DF2_zero_point_change_to_the_top_eV": -0.11, "rev-vdW-DF2_prefactor_over_the_top_at_300_°C_per_s": "8.9e+11", "log10_rate_constant_per_s": {"rev-vdW-DF2": [7.1, 8.0, 8.6], "r²SCAN+rVV10": [7.3, 8.2, 8.8], "optB88-vdW": [5.7, 6.8, 7.6], "RPBE": [4.6, 5.9, 6.8], "range": [2.7, 2.3, 2.0], "range_without_RPBE": [1.6, 1.4, 1.2]}}, "from_the_gas": {"about": "Of an ideal gas that is trapped at every collision, and then either leaves or takes this step, on 15 sites a nm². It assumes a free way to where the path begins, which may be a ready hole in the layer, so the real chance may be orders of magnitude lower.", "collisions_per_site_and_s_at_10_Pa": [5300.0, 4900.0, 4500.0], "log10_chance_per_collision_if_the_way_in_is_free": {"rev-vdW-DF2": [0.0, 0.0, 0.0], "r²SCAN+rVV10": [0.0, 0.0, 0.0], "optB88-vdW": [0.0, 0.0, 0.0], "RPBE": [-8.7, -8.2, -7.8], "range": [8.7, 8.2, 7.8], "range_without_RPBE": [0.0, 0.0, 0.0]}}}, "in_rev-vdW-DF2": {"apart": {"MoH2Cp2*": "Mo to 6 Mo; C to 1 Mo (×4); C to 3 Mo; C to 2 Mo; H to 1 Mo; H to 2 Mo (×2)"}, "along_the_path": {"before": {"eV_against_the_top_on_the_structures_mesh": -0.31, "parting_C10–H11_Å": 1.16, "bonded": "Mo to 6 Mo; C to 1 Mo (×3); C to 3 Mo (×2); H to 1 Mo (×2); C to 2 Mo; H to 2 Mo"}, "top": {"eV_against_the_top_on_the_structures_mesh": 0.0, "parting_C10–H11_Å": 1.57, "bonded": "Mo to 6 Mo; C to 1 Mo (×3); C to 3 Mo (×2); H to 1 Mo (×2); C to 2 Mo; H to 2 Mo"}, "after": {"eV_against_the_top_on_the_structures_mesh": -0.93, "parting_C10–H11_Å": 2.65, "bonded": "Mo to 6 Mo; C to 1 Mo (×3); C to 3 Mo (×2); H to 3 Mo; C to 2 Mo; H to 1 Mo; H to 2 Mo"}}, "at_the_top": {"bonds_to_the_slab_Å": {"Mo1–Mo(s)": [2.74, 2.95, 2.96, 3.02, 3.27, 3.33], "C2–Mo(s)": [2.36], "C6–Mo(s)": [2.38], "C8–Mo(s)": [2.36, 2.4, 2.45], "C10–Mo(s)": [2.15, 2.38, 2.46], "H11–Mo(s)": [1.8], "C16–Mo(s)": [2.27, 2.36], "C18–Mo(s)": [2.35], "H22–Mo(s)": [1.89], "H23–Mo(s)": [1.84, 1.88]}, "own_bonds_Å": {"Mo1–C4": 2.22, "C2–C4": 1.46, "Mo1–C6": 2.36, "C4–C6": 1.47, "C6–C8": 1.54, "C2–C10": 1.45, "C8–C10": 1.55, "Mo1–C12": 2.28, "Mo1–C14": 2.34, "C12–C14": 1.43, "C14–C16": 1.51, "Mo1–C18": 2.38, "C16–C18": 1.51, "Mo1–C20": 2.24, "C12–C20": 1.42, "C18–C20": 1.45, "Mo1–H22": 1.92, "Mo1–H23": 1.85}, "bader_charge_e": -2.38, "bader_charges_e": {"Mo1": 0.95, "C2": -0.17, "C4": -0.16, "C6": -0.31, "C8": -0.4, "C10": -0.45, "C12": -0.13, "C14": -0.17, "C16": -0.34, "C18": -0.28, "C20": -0.14}, "work_function_eV": {"the_layer_alone": 3.62, "with_it": 3.38}, "wavenumbers_cm-1": "1035i 84 118 145 155 177 202 220 253 289 296 300 331 350 358 391 418 441 505 549 562 568 664 709 714 744 754 770 776 790 806 809 834 857 861 882 897 918 947 955 960 979 1001 1026 1034 1044 1052 1086 1120 1198 1211 1262 1277 1286 1293 1346 1368 1373 1509 1629 2770 2849 2967 3000 3021 3064 3094 3108 3124", "to_the_nearest_spectators_Å": ["H17–H(l) 1.91", "H9–C(l) 2.49", "H3–H(l) 2.54"], "structure_Å": "Mo1 0.00 0.00 1.01; C2 -3.07 0.15 1.36; H3 -3.75 0.89 1.79; C4 -1.90 -0.29 2.12; H5 -1.81 0.00 3.17; C6 -1.55 -1.65 1.67; H7 -1.19 -2.36 2.42; C8 -2.67 -2.15 0.74; H9 -3.33 -2.82 1.33; C10 -3.53 -0.89 0.45; H11 -5.02 -1.38 0.56; C12 1.00 0.91 2.85; H13 0.47 1.70 3.39; C14 1.94 1.06 1.79; H15 2.25 2.02 1.38; C16 2.72 -0.22 1.56; H17 3.73 -0.30 2.03; C18 1.72 -1.19 2.14; H19 1.95 -2.26 2.29; C20 0.83 -0.49 3.04; H21 0.20 -0.97 3.79; H22 -0.72 1.78 0.85; H23 -1.34 -0.42 -0.20; Mo(s) -0.51 -0.72 -1.81; Mo(s) 1.81 0.64 -1.70; Mo(s) -2.56 0.86 -0.83; Mo(s) -0.16 2.25 -0.89; Mo(s) 1.98 -1.49 -0.17; Mo(s) -0.47 -2.76 -0.14; Mo(s) -2.96 -2.06 -1.64; Mo(s) -2.79 -4.31 -0.20; Mo(s) -5.07 -0.42 -0.97; Mo(s) 4.31 -0.15 -0.17; H(l) 5.57 -0.48 2.50; C(l) -4.02 -5.12 1.98; H(l) -3.67 3.33 2.46"}}, "doubts": ["The barrier to getting through the layer from the gas has no estimate here, and may be what limits this step.", "Some of these results are doubtful; see the notes after them."], "notes_on_the_results": {"doubts": ["MoH2Cp2* has a ring that lies on the surface, and holds its Mo by only one carbon, so it's well on the way to splitting.", "In rev-vdW-DF2 1 of 6 starts of MoH2Cp2* didn't stay as they were. The lowest of those became MoH3(cyclo[CCHCHCHCH])(Cp)*, 0.19 eV above the given state, which may be short-lived.", "On PET-MAD 9 of 56 starts of MoH2Cp2* broke up, so it may split where it reaches the slab, as most of those starts put it in a ready hole in the layer. Its state is only the lowest that stayed whole.", "MoH2Cp2* on the clean face has a ring that lies on the slab, and holds its Mo by only one carbon, so it's well on the way to splitting.", "On PET-MAD 18 of 112 starts of MoH2Cp2* on the clean face broke up, so it may split as it lands. Its state is only the lowest that stayed whole."]}, "run_times": ["a search for a fragment's layers with the learned potential PET-MAD (189 atoms): 6,942 s on 16 vCPUs (AMD EPYC).", "anneals by molecular dynamics, and relaxations with a learned potential, and not DFT (129 atoms): 123 s on one shared H100.", "relaxations with a learned potential, and not DFT (129 atoms): 3 s on one shared H100.", "rev-vdW-DF2 relaxation of a slab in our DFT code, 4 runs (129 atoms): 356 to 793 s each on 16 vCPUs (AMD EPYC).", "rev-vdW-DF2 single point on a slab in our DFT code, with a search for lower electronic states, 4 runs (129 to 152 atoms): 120 to 1,198 s each on 16 vCPUs (AMD EPYC, Intel Xeon).", "a search for a fragment's poses with the learned potential PET-MAD (122 atoms): 1,407 s on 16 vCPUs (AMD EPYC).", "a search for a step's saddles with the learned potential PET-MAD, 2 runs (122 to 152 atoms): 1,112 to 1,770 s each on 16 vCPUs (AMD EPYC, Intel Xeon).", "a search for a fragment's poses among spectators with the learned potential PET-MAD (152 atoms): 2,481 s on 16 vCPUs (Intel Xeon).", "rev-vdW-DF2 search for a saddle and its ends in our DFT code, with the learned potential PET-MAD choosing the steps (152 atoms): 1,956 s on 16 vCPUs (AMD EPYC).", "r²SCAN+rVV10 single point on a slab in our DFT code, with a search for lower electronic states, 2 runs (129 to 152 atoms): 518 to 578 s each on 16 vCPUs (AMD EPYC, Intel Xeon).", "optB88-vdW single point on a slab in our DFT code, with a search for lower electronic states, 2 runs (129 to 152 atoms): 64 to 73 s each on 16 vCPUs (AMD EPYC).", "RPBE single point on a slab in our DFT code, with a search for lower electronic states, 2 runs (129 to 152 atoms): 69 to 90 s each on 16 vCPUs (AMD EPYC, Intel Xeon).", "rev-vdW-DF2 force constants of an adsorbate by finite differences in our DFT code, 4 runs (152 atoms): 1,491 to 1,877 s each on 16 vCPUs (AMD EPYC, Intel Xeon)."]}